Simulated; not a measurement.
{"formula": "Hf3Pd2Zn", "space_group": "P4mm", "property": "Bader charges", "method": {"name": "r²SCAN, with Bader's analysis of the density", "program": "our DFT code", "known_error": "In our tests on over 100 crystals, our DFT code's and VASP's mean charges of an element differed by 0.01 e in the median, and by about 0.3 e at most, in perchlorates, where our DFT code's match a calculation with all the electrons."}, "notes": ["Sites are numbered by element in the order of the structure's list, and are given only where an element's atoms differ by 0.05 e or more.", "A Bader charge is not an oxidation state: in a salt it's usually smaller, and in an alloy it also counts how the atoms share the space.", "Our own script averages the atoms' charges, and gives any maximum of the density on a bond between two like atoms of a non-metal or metalloid to those atoms.", "Electrons between the atoms, as in an electride, count as an atom's unless the density has a maximum there.", "The values leave out spin–orbit coupling.", "The remaining notes are on the crystal's structure and ground state.", "r²SCAN can give a metal moments that are too large, or that the real one lacks, and can choose the wrong order."], "caution": "The crystal's structure or ground state is in some doubt; see the notes after the results.", "values": {"mean_charges_e": {"Hf": 1.03, "Pd": -1.28, "Zn": -0.34}, "charges_of_unlike_sites_e": {"Hf1": 1.37, "Hf2": 0.71, "Hf3": 1.01, "Pd1": -1.1, "Pd2": -1.46}, "mean_basin_volumes_Å3": {"Hf": 16.6, "Pd": 21.0, "Zn": 15.2}, "electrons_outside_the_atoms_per_formula_unit": 0.19}, "structure": {"cell": {"a": 3.275, "c": 10.049}, "sites": [["Hf", "1a", 0, 0, 0], ["Hf", "1a", 0, 0, 0.3414], ["Hf", "1b", 0.5, 0.5, 0.5408], ["Pd", "1a", 0, 0, 0.7038], ["Pd", "1b", 0.5, 0.5, 0.167], ["Zn", "1b", 0.5, 0.5, 0.8364]], "relaxed_in": "r²SCAN", "starting_structure": "a calculated one from the Open Quantum Materials Database"}, "ground_state": {"method": "r²SCAN", "program": "our DFT code", "energy_above_hull_meV_per_atom": 43, "magnetic_order": "ferromagnetic", "kind_of_order_is_decided_in_this_method": false}, "notes_on_the_results": {"notes": ["The density has maxima away from the nuclei, whose 0.19 electrons per formula unit belong to no atom.", "The remaining notes are on the crystal's structure and ground state.", "The magnetic order is undecided, since the lowest states are too close to rank with confidence."]}, "run_times": {"this_property": ["Our DFT code, r²SCAN single point with Bader charges (6 atoms, 968 k-points, spin-polarised): 2.3 min on 4 vCPUs (AMD EPYC)."]}}